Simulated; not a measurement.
{"formula": "Sc2IBr2", "space_group": "C2/m", "property": "effective masses", "method": {"name": "r²SCAN+rVV10 without spin–orbit coupling or phonons, as the bare bands' conductivity masses, averaged over each edge's carriers at 300 K", "program": "The DFT code and BoltzTraP2 26.3.1"}, "notes": ["A carrier's mass is the harmonic mean over directions.", "The distance to the next band is the least at one k-point, among the states within 0.1 eV of the edge.", "Coordinates of k are in the reciprocal axes of the conventional cell."], "caution": "Some of these results are doubtful; see the notes after them.", "structure": {"cell": {"a": 17.271, "b": 3.718, "c": 9.982, "beta": 110.74}, "sites": [["Sc", "4i", 0.081, 0, 0.2457], ["Sc", "4i", 0.4225, 0, 0.035], ["I", "4i", 0.0797, 0, 0.7336], ["Br", "4i", 0.1951, 0, 0.1251], ["Br", "4i", 0.353, 0, 0.5566]], "relaxed_in": "r²SCAN+rVV10", "starting_structure": "a calculated one from the Open Quantum Materials Database"}, "values": {"electron_mass_mₑ": 1.8, "electron_masses_by_direction_mₑ": {"along b": 1.1, "along c": 1.9, "normal to the bc plane": 4.5}, "electron_density_of_states_mass_mₑ": 2.9, "effective_density_of_conduction_states_at_300_K_per_cm3": 1.2e+20, "conduction_bottom_at": "near k = (0, 0.46, 0.5)", "distance_to_the_next_conduction_band_eV": 0.22, "hole_mass_mₑ": 5.1, "hole_masses_by_direction_mₑ": {"at 24° from [101]": 2.7, "along b": 5.2, "at 7° from [10−1]": 39}, "hole_density_of_states_mass_mₑ": 6.2, "effective_density_of_valence_states_at_300_K_per_cm3": 3.9e+20, "valence_top_at": "Γ", "distance_to_the_next_valence_band_eV": 0.14}, "ground_state": {"method": "r²SCAN+rVV10", "program": "dft", "energy_above_hull_meV_per_atom": 12, "magnetic_order": "none"}, "notes_on_the_results": {"notes": ["The gap of these bands, 0.55 eV, is well under HSE06's with spin–orbit coupling, 0.95, so their edges may be other states than the real ones, or have other shapes.", "The remaining notes are on the crystal's structure and ground state.", "At its size, the gap in r²SCAN+rVV10 is typically 20 to 40% too narrow, by our tests, and can be under half the real one."], "on_the_method": {"known_error": "We have no test on bands as narrow as its holes', whose masses depend strongly on the functional, and whose real carriers often hop as small polarons."}}, "run_times": {"this_property": ["r²SCAN+rVV10 single point with band energies, 5 runs (10 atoms, 90 k-points): from 11 s (bands at 60 k-points) to 30 s (bands at 320 k-points) on 16 vCPUs (Intel Xeon), summing to 2.0 min.", "r²SCAN+rVV10 single point with band energies (10 atoms, 90 k-points, bands at 2 k-points): 15 s on 4 vCPUs (Intel Xeon).", "BoltzTraP2, band interpolation and Boltzmann transport (10 atoms, 6 bands, 555 irreducible k-points): 5 s on 4 vCPUs (AMD EPYC).", "Together these used 33 vCPU-minutes."]}}